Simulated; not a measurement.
{"formula": "CsB3H8", "space_group": "Cmcm", "property": "Seebeck coefficient against doping and temperature", "of": {"carriers": "holes"}, "method": {"name": "Boltzmann equation at a constant relaxation time, on HSE06's bands with spin–orbit coupling", "program": "The DFT code and BoltzTraP2 26.3.1", "known_error": "In our only tests with gaps over 1 eV in r²SCAN, on three oxides and TiCoSb, whose gaps reach 2.2 eV, it fell short of all 14 measured coefficients, typically by a third. Our tests had bands that were fitted to HSE06's levels at fewer k-points. Our checks add no k-points between the lines that a note describes, so a value can occasionally be off by several times what they show, above all where many bands cross near an edge, as in a supercell."}, "notes": ["Each mass is that of one parabolic band with as many holes and the same conductivity or Seebeck coefficient.", "While one sign of carrier conducts, the coefficient depends on how the relaxation time changes with energy, and not on its length. The second set of values has scattering in proportion to the density of states, which in doped crystals missed measurements by more, nearly always falling short, and sometimes had the wrong sign.", "Doping only moves the Fermi level in the static crystal's bands, which is crude at 10²¹ per cm³. Phonon drag and polarons are left out, and whether the crystal can be so doped or so heated isn't calculated.", "The remaining notes are on the crystal's structure and ground state.", "The crystal's relaxation began in space group Ama2 with 24 atoms in the primitive cell, and ended within 0.03 Å of the higher symmetry of space group Cmcm.", "The gap in r²SCAN is typically 20 to 30% too narrow, by our tests."], "caution": "Some of these results are doubtful; see the notes after them.", "values": {"net_doping_per_cm3": [1e+18, 1e+19, 1e+20, 1e+21], "seebeck_coefficient_microvolt_per_K": {"300 K": [771, 573, 375, 179], "600 K": [820, 621, 423, 223], "900 K": [844, 646, 447, 247]}, "seebeck_coefficient_with_scattering_by_density_of_states_microvolt_per_K": {"300 K": [741, 543, 345, 156], "600 K": [819, 620, 422, 228], "900 K": [859, 661, 462, 266]}, "seebeck_coefficient_by_axis_microvolt_per_K": {"a": {"300 K": [761, 563, 364, 166], "600 K": [816, 618, 419, 221], "900 K": [855, 657, 458, 261]}, "b": {"300 K": [null, null, null, null], "600 K": [null, null, null, null], "900 K": [null, null, null, null]}, "c": {"300 K": [776, 577, 379, 183], "600 K": [821, 622, 424, 224], "900 K": [840, 642, 443, 242]}}, "conductivity_over_relaxation_time_1e18_per_ohm_m_s": {"300 K": [0.0083, 0.083, 0.82, 7.7], "600 K": [0.006, 0.06, 0.6, 5.7], "900 K": [0.0048, 0.048, 0.48, 4.6]}, "conductivity_over_relaxation_time_by_axis_1e18_per_ohm_m_s": {"a": {"300 K": [0.0053, 0.053, 0.53, 4.8], "600 K": [0.0036, 0.036, 0.36, 3.3], "900 K": [0.0029, 0.029, 0.29, 2.8]}, "b": {"300 K": [null, null, null, null], "600 K": [null, null, null, null], "900 K": [null, null, null, null]}, "c": {"300 K": [0.019, 0.19, 1.8, 18], "600 K": [0.014, 0.14, 1.4, 13], "900 K": [0.011, 0.11, 1.1, 10]}}, "fermi_level_below_the_valence_band_top_eV": {"300 K": [-0.18, -0.12, -0.06, 0.01], "600 K": [-0.4, -0.28, -0.16, -0.04], "900 K": [-0.64, -0.46, -0.28, -0.1]}, "conductivity_mass_in_electron_masses": {"300 K": [3.4, 3.4, 3.4, 3.6], "600 K": [4.7, 4.7, 4.7, 5.0], "900 K": [5.9, 5.9, 5.9, 6.2]}, "seebeck_mass_in_electron_masses": {"300 K": [8.6, 8.6, 8.5, 8.0], "600 K": [6.3, 6.3, 6.2, 5.9], "900 K": [5.0, 5.0, 5.0, 4.8]}, "highest_power_factor_over_relaxation_time_1e10_W_per_m_K2_s": {"300 K": 25, "600 K": 28, "900 K": 28}, "doping_at_that_power_factor_per_cm3": {"300 K": 1e+21, "600 K": 1e+21, "900 K": 1e+21}, "seebeck_coefficient_at_that_power_factor_microvolt_per_K": {"300 K": 182, "600 K": 223, "900 K": 247}, "gap_of_these_bands_eV": 7.14}, "structure": {"cell": {"a": 7.37, "b": 8.6, "c": 8.83}, "sites": [["Cs", "4c", 0, 0.1777, 0.25], ["B", "4c", 0, 0.6008, 0.25], ["B", "8f", 0, 0.2217, 0.6479], ["H", "8f", 0, 0.3552, 0.5888], ["H", "8g", 0.1366, 0.5244, 0.25], ["H", "16h", 0.1385, 0.1639, 0.6013]], "relaxed_in": "r²SCAN", "starting_structure": "a measured one from the Crystallography Open Database"}, "ground_state": {"method": "r²SCAN", "program": "dft", "energy_above_hull_meV_per_atom": 41, "magnetic_order": "none"}, "notes_on_the_results": {"notes": ["HSE06's levels were calculated at every k-point. A rough fit to them, from r²SCAN's bands, served only to choose the first of those k-points.", "The bands have a gap of 7.14 eV, against a gap of 6.38 eV in r²SCAN with spin–orbit coupling.", "Within 0.3 eV of their top, the valence bands have maxima at the zone-boundary point k = (0.5, 0.5, 0.5) (2 valleys, shared by 2 bands) and at the zone-boundary point k = (0, 1, 0) (one valley, 0.10 eV lower). Here k is in the reciprocal axes of the conventional cell. Valleys with a barrier of under 15 meV between them count as one. Where two bands cross, the interpolation can make the crossing look like a valley.", "The sums count the calculated bands' states within 1.2 eV of the band edges, with BoltzTraP2's limit on the Fermi function's argument (fd._FD_XMAX) set to 60. For the second set, our script finds the mean squared velocity at each energy in bins of 0.005 meV, on up to eight randomly shifted k-meshes.", "BoltzTraP2 interpolated the bands from 765 k-points that symmetry leaves distinct, and misses further points near the edges by about 1 meV. The crystal's lattice planes lie up to 8.8 Å apart, so each k-point near a band edge was put on a line of 12 across the zone, at right angles to those planes. As a check, the sums were repeated with lines of half as many, and with a Fourier series that is smoother from one line to the next, each time with other random shifts. That changes the given tables of Seebeck coefficients and conductivities by 4% or less, with a coefficient's size taken as at least 86 μV/K and at most 500. Any that it changes by over 5%, or doesn't give, is null, as is an axis's coefficient wherever its conductivity is. So is any mass or power factor that rests on one, or itself changes by over 10%, or whose best doping isn't settled.", "The values without an axis are for grains of all orientations side by side. It can conduct under 5% as well along b as it does at best, so the coefficient there is of little use.", "The highest power factor is sought among the dopings of 10¹⁷ to 10²¹ per cm³ that give the coefficient the carriers' own sign, and leave the Fermi level within 0.5 eV of the gap. At 600 and 900 K it is still rising at one of those limits."]}, "run_times": {"this_property": ["r²SCAN+SOC single point with band energies, 6 runs (24 atoms, 32 k-points): from 7 s (bands at 12 k-points) to 40 s (bands at 171 k-points) on 16 vCPUs (AMD EPYC), summing to 1.8 min.", "Gaussian-process model of a hybrid's correction to the bands, 4 runs: 2 s each on 4 vCPUs (Intel Xeon), summing to 8 s.", "HSE06+SOC single point with band energies, 3 runs (24 atoms, 32 k-points, light settings): from 69 s (bands at 18 k-points) to 80 s (bands at 22 k-points) on 16 vCPUs (AMD EPYC), summing to 3.8 min.", "HSE06+SOC single point with band energies, 7 runs (24 atoms, 32 k-points, light settings): from 3.3 min (bands at 8 k-points) to 61 min (bands at 159 k-points) on 16 vCPUs (Intel Xeon), summing to 3.9 h.", "BoltzTraP2, band interpolation and Boltzmann transport, 3 runs (24 atoms, 12 bands): from 32 s (540 irreducible k-points) to 35 s (765 irreducible k-points) on 4 vCPUs (AMD EPYC), summing to 1.7 min.", "BoltzTraP2, band interpolation and search for valleys (24 atoms, 12 bands, 249 irreducible k-points): 4 s on 4 vCPUs (AMD EPYC).", "Together these used 64 vCPU-hours."]}}